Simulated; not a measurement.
{"formula": "BaAuSF", "space_group": "Cmme", "property": "point defect", "of": {"defect": "Sr on Au's site"}, "method": {"name": "r²SCAN supercell at one k-point, searched from several starting structures in PBEsol, relaxed in VASP, given its energies by single points in our DFT code, corrected for its size, and set against HSE06's band edges", "program": "VASP 6.6.1 for the supercells' structures, with our DFT code for their energies, our DFT code for the band edges and the permittivity, and pydefect 0.10.1 for the correction", "known_error": "Twenty donors' levels were 0.15 eV from measured ones on average, but the seven deeper than 0.1 eV were 0.4 off and the worst 1.4; formation energies were 0.5 eV off for Schottky and Frenkel pairs, nearly all in halides, and a like calculation of neutral oxygen vacancies was 0.8 eV off. All those tests but the oxygen vacancies' had VASP's energies for the supercells, and not our DFT code's. The cells weren't relaxed again in our DFT code, which would usually change the energies only slightly."}, "notes": ["Charges from +1 to −1 were calculated, in a supercell of 48 atoms whose images lie 9.9 Å apart. There, at one mean-value k-point, away from Γ, VASP relaxed eleven defect structures with PBEsol, and then, with r²SCAN, the best at each charge that the defect held. A relaxation stops, often at its first step in the second functional, once it is predicted to gain under 4 meV more in the first or 8 meV in the second, and that gain is counted. One that runs out of steps may have up to 50 meV left. The size correction (after Kumagai and Oba) uses a static permittivity of 10.0 to 11.9 by axis.", "Only the nearest neighbours are listed, so longer bonds may be left out.", "The remaining notes are on the crystal's structure and ground state.", "In our tests on compounds of Rh, Ir, Pd, Pt or Au with oxygen or a halogen, the gap in r²SCAN was typically 30 to 50% narrower than HSE06's, which may itself be too wide.", "With spin–orbit coupling a gap in r²SCAN is usually too narrow, so it needn't be nearer the real one than the gap without."], "caution": "Some of these results are doubtful; see the notes after them.", "structure": {"cell": {"a": 6.247, "b": 6.217, "c": 9.185}, "sites": [["Ba", "4g", 0, 0.25, 0.3389], ["Au", "4e", 0.25, 0.25, 0], ["S", "4g", 0, 0.25, 0.8078], ["F", "4b", 0.25, 0, 0.5]], "relaxed_in": "r²SCAN", "starting_structure": "a guess, made by putting other elements into another crystal's structure, and relaxing or resizing it with learned potentials"}, "values": {"host_band_gap_eV": 2.36, "stable_charges": [1, 0], "further_charges_may_be_stable": true, "transition_levels": [{"charges": "+1/0", "above_valence_band_eV": null, "below_conduction_band_eV": null}], "formation_energy_with_fermi_level_at_valence_band_top_eV": {"+1": 1.18, "0": null, "-1": 5.9}, "formation_energy_with_fermi_level_in_mid_gap_eV": 2.35, "growth_for_these_energies": {"favours_the_defect": "most", "chemical_potentials_from_elements_at_0_K_eV": {"Sr": -4.2, "Au": 0.0}, "in_equilibrium_with": ["elemental Au", "solid BaS from the Materials Project", "solid SrF₂ from the Materials Project"]}, "unpaired_electrons": {"+1": 0, "0": 1}}, "ground_state": {"method": "r²SCAN", "program": "our DFT code", "energy_above_hull_meV_per_atom": 0, "magnetic_order": "none"}, "notes_on_the_results": {"notes": ["Aligned by the mean electrostatic potential, HSE06's valence-band top lies 0.37 eV below r²SCAN's, and its conduction-band bottom 0.08 eV above r²SCAN's, whose gap is 1.91 eV with the supercell's settings. These values leave out spin–orbit coupling, which narrows the ground state's gap by 0.19 eV. Unless it is said below, a deep level stays put while those edges move, so its depth changes by that edge's shift.", "The formation energies and levels are from single points in our DFT code with r²SCAN, at the same k-point, on the structures that VASP relaxed: the perfect cell's and the defect's at charges of +1, 0 and −1, and also as the trapped electron distorts it. The elements' energies are our DFT code's too, as the chemical potentials are. The structures, the spins, the orbitals that decide which states count and the relaxation that follows a capture are VASP's. So are r²SCAN's own gap and band edges above.", "It isn't known whether the defect can turn negative.", "At a charge of +1, it has 4 S at 2.77 to 3.14 Å and 3 Au at 2.97 to 3.20 Å, where Au had 2 S at 2.36 Å and 3 Au at 3.12 Å, and lies 0.8 Å off the site. At a charge of 0 the defect has the localised electron. 39% of its orbital is on one Au, with 30% in all on two S and 6% on one Sr nearby. The Au's 2 bonds to S, of 2.36 Å, lengthen by between 0.22 and 0.40 Å. The angle between those two bonds closes from 175° to 165°. Farther out, one Sr at 3.20 Å moves most, by 0.56 Å.", "At a charge of −1 it or the atoms near it can rearrange, but the best such structure that was found misses being stable by 0.71 eV where it comes nearest: it has 2 S at 2.76 Å and 3 Au at 3.07 Å, where Au had 2 S at 2.36 Å and 3 Au at 3.12 Å, and lies 0.3 Å off the site.", "The following capture's numbers are only for information, and aren't settled, since the energy of one of its two charges isn't. At a charge of 0 the defect can capture a hole from the valence-band top, which frees 1.66 eV. The atoms then move, by 10.0 amu^½ Å in mass-weighted distance, and give 1.07 eV to phonons, so the emission peaks at 0.58 eV. Of that relaxation, 0.18 eV is the correction for the cell's size, mostly for the ions' polarisation beyond it. The motion and its forces are only those within the cell. By the forces that set off that motion, the phonons' mean energy is 20 meV, and so the Huang–Rhys factor is 54. That makes the band 0.34 eV wide at half its height in the cold, and 0.57 eV at 300 K. The two states' parabolas cross 0.08 eV up, which is the classical barrier to capture without light. Any error in HSE06's gap passes into these energies.", "At a charge of 0 the electron is loosely trapped. In our tests such ones came out up to 1.1 eV deeper than in HSE06, so that charge's energy and levels aren't settled.", "These numbers aren't settled, and are only for information. With the Fermi level at the valence-band top, the formation energy came out at 2.83 eV at a charge of 0. A localised carrier's energy is from an orbital of the distorted cell without it, and moves with its band edge from r²SCAN to HSE06. Counted from the valence-band top, the runs put the level (+1/0) at 1.66 eV.", "F₂ is taken as no richer than at 1000 K and 1 bar, and all else is at 0 K. The supercell's shape and volume were held, and the strain around this Sr reaches its images, so the formation energies may be too high or too low."]}, "run_times": {"this_property": ["Our DFT code, HSE06 single point with band energies (8 atoms, 75 k-points, bands at 2 k-points): 29 s on 16 vCPUs (AMD EPYC).", "Our DFT code, r²SCAN single point with band energies (8 atoms, 128 k-points, bands at 4 k-points): 15 s on 4 vCPUs (Intel Xeon).", "Our DFT code, r²SCAN DFPT Γ-point phonons, permittivity and Born charges with their ground state (8 atoms, 72 k-points, further k-points of its own for the field's response): 55 s on 16 vCPUs (AMD EPYC).", "pydefect, finite-size charge corrections, 19 runs: 2 to 3 s each on 4 vCPUs, summing to 43 s.", "Our DFT code, r²SCAN single point, 5 runs (48 atoms, 1 k-point): from 19 s to 51 s (spin-polarised) on 4 vCPUs (Intel Xeon), summing to 2.5 min.", "Our DFT code, r²SCAN single point with band energies (8 atoms, 128 k-points, bands at 16 k-points): 11 s on 4 vCPUs (Intel Xeon).", "Its runs, timed or not, include those on the perfect crystal, and any on an element, but not those behind its hull of competing phases."]}}